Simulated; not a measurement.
{"property": "hyperfine couplings of a paramagnetic defect, as ESR and ENDOR would see them", "host": "β-Si₃N₄", "formula": "Si3N4", "defect": "C on a site of Si", "symbol": "C_Si", "charge": -1, "spin_S": "1/2", "method": "Every coupling is calculated by DFT, and not measured, in the plane-wave PAW program VASP 6.6.1 (a patched build), with the tensors as in Szász, Hornos, Marsman and Gali (Phys. Rev. B 88, 075202). Each is under its method's name: the screened hybrid HSE06; DD-PBE0, an unscreened hybrid with a share of 1/ε∞ = 0.248 of exact exchange (with ε∞ from r²SCAN in our DFT code); the meta-GGA r²SCAN; or the GGA PBEsol. With less exact exchange a trapped carrier tends to spread further. The cell has 168 sites, on r²SCAN's lattice from our DFT code, with the Γ point alone, a cutoff of 400 eV and the PAW files C, N and Si_GW. The starting structure and the spin came from an earlier search over sites, shapes and spins, in r²SCAN and HSE06 in our DFT code. HSE06 relaxed it at that spin, aiming at forces under 0.05 eV/Å. Each method was then made self-consistent at that one structure and spin, from HSE06's orbitals. The contact term includes VASP's perturbative term for the core's polarisation at C and N, which VASP finds with a GGA's potential in every method. It leaves out the frozen core's polarisation at Si. The calculation is scalar-relativistic, with no spin–orbit coupling, and so has no g shift and no orbital term. It has no vibrations either. Nuclear spins, moments and abundances are from EasySpin's table, after Stone (IAEA INDC(NDS)-0658 and 0650).", "lab_check": "For nuclei other than transition-metal guests' own, the method passed its check against 73 measured couplings of 45 centres: HSE06's median error in a coupling's size was 7%, with 65 within 30%. DD-PBE0's was 7%, r²SCAN's 10% and PBEsol's 19%. HSE06's median error in 16 measured quadrupole couplings' sizes was 8%, and 58 of 71 centres had the point group of their source's model. Signs weren't checked, and many of the measured values were read from abstracts or from others' tables. Another 8 measured centres have no finished calculation.", "known_error": "In tests in HSE06 on a few centres, the largest coupling of the atom with the most spin changed by up to 7% in a cell twice as large (5 centres, in SiC, AlN, Si₃N₄ and HfO₂), by up to 3% with a higher cutoff and finer grids (9 centres), and by under 1% when relaxed further (10). In the first two of those tests, weaker couplings changed by up to 11% and 6%. All of those were at the Γ point. For five more centres in smaller cells of InGaZnO₄, In₂O₃ and ZnO, three of them at a mean-value point, the higher cutoff and finer grids changed none by over 4%. In narrower gaps the spin reaches further, and the errors are larger: for Se⁺ in Si, in PBEsol, 512 sites on a mesh changed the nearest Si's coupling by about 20%, and a weaker one by over a factor of two. Each PAW file was tested on a few small radicals or free ions, against all-electron X2C in PySCF in the same functional, with the coupling's operator by our own code. Each isotope below has VASP's error in a for the worst test with s-like spin, and for the worst with pure p or d spin, whose a comes from polarisation alone, where there was such a test. Those errors are percentages of the all-electron HSE06 value, and a positive one lies on the side away from zero. With p or d spin, much of r²SCAN's and PBEsol's difference from HSE06 in a is this error in the core's treatment, so b and the atoms' spins compare the functionals more fairly. The field gradients weren't tested in that way. Quadrupole couplings of B, Zn, Ga, Ge and In may be somewhat off. Searching 61 defects again, with three times the random moves, found a lower state at 7 of their 183 stable charges (4%).", "definitions": "Couplings are for H = S·A·I, with the state's whole spin S, and include the sign of the isotope's magnetic moment. The isotropic part a is the contact term. The axial part b is half of the dipolar principal value of largest size, so an axial tensor has a + 2b along its axis and a − b across it. At g = 2, 28.0 MHz splits a line by 1 mT. Vzz is the electric field gradient's principal value of largest size, and η is |Vxx − Vyy|/|Vzz|. In the methods other than HSE06, b and Vzz are from the principal values whose axes lie nearest to HSE06's. An atom's spin is the net spin, in electrons, of all the space that is nearer to it than to any other atom, so a vacancy's is shared among its neighbours. The parts by angular momentum are those within its PAW sphere, which misses much of a diffuse orbital and can take in some of a neighbour's. Places are in Å from the defect's middle. They and the axes are in the Cartesian frame of the primitive cell below. A small v is a vacancy.", "notes": ["In the search this charge was never the lowest, at any Fermi level in the gap, so it would be seen only out of equilibrium, as after light or irradiation."], "structure_in_HSE06": {"in_words": "One C lies 0.50 Å from a 4-fold site of Si, with 3 N at 1.44 to 1.46 Å.", "atoms_as_element_x_y_z_spin": ["C 0.00 0.00 0.00 0.64", "N -1.22 -0.71 -0.29 0.05", "N 0.94 -0.52 0.99 0.02", "N 0.02 1.43 -0.30 0.03", "N 1.14 -0.73 -2.02 0.04"]}, "spin_on_all_atoms_by_element": {"HSE06": {"C": 0.64, "N": 0.2, "Si": 0.16}, "DD-PBE0": {"C": 0.64, "N": 0.2, "Si": 0.15}, "r²SCAN": {"C": 0.65, "N": 0.19, "Si": 0.16}, "PBEsol": {"C": 0.55, "N": 0.26, "Si": 0.19}}, "isotopes": {"¹³C": {"I": "1/2", "γ/2π_MHz/T": 10.708, "natural_abundance_percent": 1.07, "tests_on_radicals": {"with s-like spin": {"all_electron_a_in_HSE06_MHz": 288, "VASP's_error_percent": {"HSE06": 1, "r²SCAN": 9, "PBEsol": 5}}, "with pure p spin": {"all_electron_a_in_HSE06_MHz": 83.2, "VASP's_error_percent": {"HSE06": 5, "r²SCAN": 40, "PBEsol": 19}}, "VASP's_error_in_b_in_HSE06_percent": 3}}, "²⁹Si": {"I": "1/2", "γ/2π_MHz/T": -8.465, "natural_abundance_percent": 4.6832, "tests_on_radicals": {"with s-like spin": {"all_electron_a_in_HSE06_MHz": -416, "VASP's_error_percent": {"HSE06": 1, "r²SCAN": -5, "PBEsol": 2}}, "with pure p spin": {"all_electron_a_in_HSE06_MHz": -145, "VASP's_error_percent": {"HSE06": 3, "r²SCAN": -15, "PBEsol": 8}}, "VASP's_error_in_b_in_HSE06_percent": -1}}, "¹⁴N": {"I": "1", "γ/2π_MHz/T": 3.078, "Q_barn": 0.02044, "natural_abundance_percent": 99.632, "tests_on_radicals": {"with s-like spin": {"all_electron_a_in_HSE06_MHz": 127, "VASP's_error_percent": {"HSE06": 2, "r²SCAN": 13, "PBEsol": 5}}, "with pure p spin": {"all_electron_a_in_HSE06_MHz": 26.2, "VASP's_error_percent": {"HSE06": 6, "r²SCAN": 67, "PBEsol": 22}}, "VASP's_error_in_b_in_HSE06_percent": 3}}}, "about_the_shells": "No symmetry was imposed on the runs. The approximate point group has those of the crystal's operations that keep the nearby atoms within 0.07 Å (0.2 Å in a flexible network, if its bonds match), and the main spins and their couplings within 15%, in HSE06 or on a mesh if one was run. Spins and tensors are averaged over it, since the supercell and its k-point often have less symmetry than the defect. Where they split like nuclei by more than that, the group found is too low. A shell is the nuclei of one element that lie about as far from the defect's middle and whose principal values match within about 5% of the largest, by symmetry or by chance. Its values are their mean, and its place, neighbours and axis are those of one of them. Only the defect's own atoms, those with the most spin and the most strongly coupled are given, and none that lies nearly as close to the defect's image in the next cell. The values are for one frozen structure, whose spin can be gathered on fewer atoms than ESR finds. A real centre that hops or tunnels between like distortions shows their average, and one on another of the host's sites may differ.", "approximate_point_group": "C1", "shells": [{"nucleus": "¹³C", "count": 1, "role": "the defect's own and the one with the most spin in HSE06", "place_Å": "0.00 0.00 0.00", "neighbours": "3 N at 1.44 to 1.46 Å", "spin_on_each_atom": {"HSE06": 0.641, "DD-PBE0": 0.642, "r²SCAN": 0.65, "PBEsol": 0.554}, "spin_in_its_sphere_in_HSE06": {"s": 0.04, "p": 0.405}, "isotropic_a_MHz": {"HSE06": 187, "DD-PBE0": 186, "r²SCAN": 240, "PBEsol": 134}, "core's_part_of_a_in_HSE06_MHz": -93.9, "axial_b_MHz": {"HSE06": 77.6, "DD-PBE0": 77.8, "r²SCAN": 81.8, "PBEsol": 67.1}, "principal_values_in_HSE06_MHz": [342, 109, 109], "axis_of_b_in_HSE06": "-0.50 0.31 0.81"}, {"nucleus": "²⁹Si", "count": 1, "place_Å": "2.56 -1.23 0.95", "from_the_nearest_atom_with_the_most_spin_Å": 3.0, "neighbours": "4 N at 1.72 to 1.77 Å", "spin_on_each_atom": {"HSE06": 0.023, "DD-PBE0": 0.023, "r²SCAN": 0.024, "PBEsol": 0.025}, "spin_in_its_sphere_in_HSE06": {"s": 0.008, "p": 0.01, "d": 0.002}, "isotropic_a_MHz": {"HSE06": -75.5, "DD-PBE0": -75.4, "r²SCAN": -80.0, "PBEsol": -88.9}, "axial_b_MHz": {"HSE06": -4.13, "DD-PBE0": -4.14, "r²SCAN": -4.16, "PBEsol": -4.16}, "principal_values_in_HSE06_MHz": [-83.8, -71.4, -71.3], "axis_of_b_in_HSE06": "0.92 -0.29 0.24"}, {"nucleus": "²⁹Si", "count": 1, "place_Å": "0.06 2.38 -1.82", "from_the_nearest_atom_with_the_most_spin_Å": 3.0, "neighbours": "4 N at 1.72 to 1.79 Å", "spin_on_each_atom": {"HSE06": 0.024, "DD-PBE0": 0.024, "r²SCAN": 0.025, "PBEsol": 0.028}, "spin_in_its_sphere_in_HSE06": {"s": 0.007, "p": 0.01, "d": 0.002}, "isotropic_a_MHz": {"HSE06": -65.4, "DD-PBE0": -65.3, "r²SCAN": -70.1, "PBEsol": -77.3}, "axial_b_MHz": {"HSE06": -3.93, "DD-PBE0": -3.94, "r²SCAN": -4.05, "PBEsol": -4.09}, "principal_values_in_HSE06_MHz": [-73.3, -61.6, -61.3], "axis_of_b_in_HSE06": "-0.32 0.71 -0.62"}, {"nucleus": "²⁹Si", "count": 1, "place_Å": "0.21 -0.12 2.51", "from_the_nearest_atom_with_the_most_spin_Å": 2.52, "neighbours": "4 N at 1.72 to 1.74 Å", "spin_on_each_atom": {"HSE06": 0.034, "DD-PBE0": 0.034, "r²SCAN": 0.034, "PBEsol": 0.039}, "spin_in_its_sphere_in_HSE06": {"s": 0.007, "p": 0.009, "d": 0.007}, "isotropic_a_MHz": {"HSE06": -62.7, "DD-PBE0": -62.7, "r²SCAN": -66.9, "PBEsol": -65.0}, "axial_b_MHz": {"HSE06": -3.48, "DD-PBE0": -3.49, "r²SCAN": -3.61, "PBEsol": -3.49}, "principal_values_in_HSE06_MHz": [-69.6, -59.3, -59.0], "axis_of_b_in_HSE06": "0.84 -0.43 -0.33"}, {"nucleus": "²⁹Si", "count": 1, "place_Å": "0.03 2.50 1.08", "from_the_nearest_atom_with_the_most_spin_Å": 2.72, "neighbours": "4 N at 1.72 to 1.75 Å", "spin_on_each_atom": {"HSE06": 0.014, "DD-PBE0": 0.014, "r²SCAN": 0.014, "PBEsol": 0.014}, "spin_in_its_sphere_in_HSE06": {"s": 0.005, "p": 0.005, "d": 0.002}, "isotropic_a_MHz": {"HSE06": -48.1, "DD-PBE0": -48.3, "r²SCAN": -49.6, "PBEsol": -46.3}, "axial_b_MHz": {"HSE06": -2.37, "DD-PBE0": -2.38, "r²SCAN": -2.38, "PBEsol": -2.1}, "principal_values_in_HSE06_MHz": [-52.9, -46.0, -45.5], "axis_of_b_in_HSE06": "0.27 0.53 0.80"}, {"nucleus": "²⁹Si", "count": 1, "place_Å": "-2.68 0.25 -0.38", "from_the_nearest_atom_with_the_most_spin_Å": 2.71, "neighbours": "4 N at 1.73 to 1.75 Å", "spin_on_each_atom": {"HSE06": 0.017, "DD-PBE0": 0.017, "r²SCAN": 0.017, "PBEsol": 0.019}, "spin_in_its_sphere_in_HSE06": {"s": 0.003, "p": 0.005, "d": 0.003}, "isotropic_a_MHz": {"HSE06": -23.5, "DD-PBE0": -23.5, "r²SCAN": -25.6, "PBEsol": -24.9}, "axial_b_MHz": {"HSE06": -2.35, "DD-PBE0": -2.36, "r²SCAN": -2.43, "PBEsol": -2.34}, "principal_values_in_HSE06_MHz": [-28.2, -21.6, -20.7], "axis_of_b_in_HSE06": "0.56 -0.55 0.61"}, {"nucleus": "¹⁴N", "count": 1, "place_Å": "1.14 -0.73 -2.02", "from_the_nearest_atom_with_the_most_spin_Å": 2.43, "neighbours": "2 Si at 1.62 to 1.63 Å", "spin_on_each_atom": {"HSE06": 0.042, "DD-PBE0": 0.042, "r²SCAN": 0.04, "PBEsol": 0.048}, "spin_in_its_sphere_in_HSE06": {"s": 0.007, "p": 0.021}, "isotropic_a_MHz": {"HSE06": 21.1, "DD-PBE0": 21.1, "r²SCAN": 22.1, "PBEsol": 19.6}, "core's_part_of_a_in_HSE06_MHz": -1.18, "axial_b_MHz": {"HSE06": 1.8, "DD-PBE0": 1.79, "r²SCAN": 1.76, "PBEsol": 1.94}, "principal_values_in_HSE06_MHz": [24.7, 19.3, 19.2], "axis_of_b_in_HSE06": "-0.45 0.31 0.84", "quadrupole_coupling_eQVzz/h_MHz": {"HSE06": 0.88, "DD-PBE0": 0.89, "r²SCAN": 0.83, "PBEsol": 0.72}, "η_in_HSE06": 0.66}, {"nucleus": "¹⁴N", "count": 1, "place_Å": "-1.22 -0.71 -0.29", "from_the_nearest_atom_with_the_most_spin_Å": 1.44, "neighbours": "1 C at 1.44 Å and 2 Si at 1.75 to 1.76 Å", "spin_on_each_atom": {"HSE06": 0.053, "DD-PBE0": 0.053, "r²SCAN": 0.046, "PBEsol": 0.064}, "spin_in_its_sphere_in_HSE06": {"s": -0.001, "p": 0.014}, "isotropic_a_MHz": {"HSE06": -4.2, "DD-PBE0": -4.26, "r²SCAN": -1.62, "PBEsol": -3.61}, "core's_part_of_a_in_HSE06_MHz": -1.54, "axial_b_MHz": {"HSE06": 2.77, "DD-PBE0": 2.77, "r²SCAN": 2.54, "PBEsol": 2.85}, "principal_values_in_HSE06_MHz": [-7.13, -6.81, 1.35], "axis_of_b_in_HSE06": "-0.36 0.05 0.93", "quadrupole_coupling_eQVzz/h_MHz": {"HSE06": -3.49, "DD-PBE0": -3.5, "r²SCAN": -3.54, "PBEsol": -3.15}, "η_in_HSE06": 0.85}], "agreement_between_methods": {"about": "Each is against HSE06. The overlap is 1 − Σ|s − s′|/Σ(|s| + |s′|) over all atoms, and is 1 where their spins are the same. The counts and the mean are over the shells above that have a principal value of 5 MHz or more in HSE06, and the mean is of the changes' sizes, in the principal value whose axis lies nearest to that of HSE06's largest. DD-PBE0 has nearly HSE06's share of exact exchange in this host, so their agreement is little test.", "DD-PBE0": {"overlap_of_the_atoms'_spins": 1.0, "shells_with_the_same_sign_of_a": "8 of 8", "same_strongest_shell": true, "mean_change_in_the_largest_principal_value_percent": 0}, "r²SCAN": {"overlap_of_the_atoms'_spins": 0.98, "shells_with_the_same_sign_of_a": "8 of 8", "same_strongest_shell": true, "mean_change_in_the_largest_principal_value_percent": 11}, "PBEsol": {"overlap_of_the_atoms'_spins": 0.91, "shells_with_the_same_sign_of_a": "8 of 8", "same_strongest_shell": true, "mean_change_in_the_largest_principal_value_percent": 10}}, "host_crystal": {"space_group": "P6_3/m", "primitive_cell_Å": ["0.0000 0.0000 -2.9061", "3.8027 -6.5865 0.0000", "-7.6055 0.0000 0.0000"], "supercell_matrix": [[0, 2, 1], [0, 1, -1], [-4, -1, 0]], "nearest_image_Å": 13.2}, "run_times": ["a rough start in PBEsol or PBEsol+U, an HSE06 relaxation, and the couplings in HSE06 and then in the three other methods, in VASP (168 atoms): 4,799 s on 16 vCPUs (AMD EPYC)."]}